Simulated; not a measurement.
{"formula": "Cu2MgSnSe4", "space_group": "I-4", "property": "surface energy and band edges", "of": {"face": "(0 0 1)", "terminations": ["half a plane of Se, with CuMg at 1.44 Å beneath it as cut", "half a plane of Se, with CuSn at 1.46 Å beneath it as cut"]}, "method": {"name": "r²SCAN on a slab", "program": "dft"}, "notes": ["The cut leaves half of one plane on each side, and a face that ends in a whole plane can have very different values.", "The cut breaks 6.0 Cu–Se (2.42 to 2.43 Å), 3.0 Mg–Se (2.57 Å) and 3.0 Sn–Se (2.58 Å) bonds per nm², for the two new faces together.", "The slab's two sides differ, so its energy and stress are their means, and any pair of numbers is in the order of the terminations.", "The slab is bare and stoichiometric. A learned potential (PET-OMat) chose its cut.", "The values leave out spin–orbit coupling.", "The remaining notes are on the crystal's structure and ground state.", "r²SCAN puts Cu's and Ag's filled d levels too high, so such a compound's gap is typically 0.6 to 1.1 eV too narrow, and can close."], "caution": "Some of these results are doubtful; see the notes after them.", "values": {"mean_surface_energy_J_per_m2": null, "ionisation_energy_eV": null, "electron_affinity_eV": null}, "structure": {"cell": {"a": 5.754, "c": 11.597}, "sites": [["Cu", "2a", 0, 0, 0], ["Cu", "2c", 0, 0.5, 0.25], ["Mg", "2b", 0, 0, 0.5], ["Sn", "2d", 0, 0.5, 0.75], ["Se", "8g", 0.2267, 0.25, 0.1239]], "relaxed_in": "r²SCAN", "starting_structure": "a calculated one from the Open Quantum Materials Database", "slab": {"atoms": 64, "thickness_A": 23.2, "surface_cell": {"a": 8.14, "b": 8.14, "gamma": 90.0}}}, "ground_state": {"method": "r²SCAN", "program": "dft", "energy_above_hull_meV_per_atom": 21, "magnetic_order": "none"}, "notes_on_the_results": {"notes": ["As cut, the slab seems to have an electric field inside, from a polar cut or from charge that passes between its sides, and it wasn't relaxed. Another termination of this face needn't have one. Such a field tilts a slab's levels, and makes its energy depend on its thickness. So its figures are unreliable, and none is given as a value."], "on_the_method": {"known_error": "None applies, since it gives no value."}}, "run_times": {"this_property": ["The learned potential PET-OMat, first guess at the structure, which DFT may not use (8 atoms): 13 s on 4 vCPUs (AMD EPYC).", "The learned potential PET-OMat, screening and relaxations of candidate slabs, 5 runs (at most 128 atoms): from 62 s (1 face) to 6.1 min (14 faces) on 16 vCPUs, summing to 13 min.", "r²SCAN single point, 30 runs: from 27 s (16 atoms, 84 k-points) to 6.2 min (64 atoms, 40 k-points, cell with vacuum) on 16 vCPUs (AMD EPYC), summing to 63 min.", "r²SCAN single point, 6 runs: from 25 s (8 atoms, 144 k-points) to 68 s (24 atoms, 9 k-points, cell with vacuum) on 4 vCPUs (AMD EPYC), summing to 4.5 min.", "r²SCAN relaxation in a fixed cell, 6 runs (cell with vacuum): from 57 s (24 atoms, 16 k-points, 8 steps) to 3.7 min (40 atoms, 36 k-points, 5 steps) on 16 vCPUs (AMD EPYC), summing to 14 min.", "HSE06 single point with band energies, 2 runs (8 atoms, 75 k-points): 30 s (bands at 1 k-point) and 1.9 min (bands at 3 k-points) on 16 vCPUs.", "HSE06 single point, 3 runs: from 23 s (8 atoms, 75 k-points) to 37 min (24 atoms, 16 k-points, cell with vacuum) on 16 vCPUs (AMD EPYC), summing to 49 min.", "r²SCAN single point with band energies, 2 runs (8 atoms, bands at 1 k-point): 11 s (75 k-points) and 15 s (5×5×5 k-mesh) on 4 vCPUs (AMD EPYC).", "Together these used 38 vCPU-hours.", "These runs were for 9 cuts of its faces together."]}}